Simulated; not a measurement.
{"formula": "La2Ag2Zn3", "space_group": "C2/m", "property": "electric field gradients and quadrupole couplings", "method": {"name": "r²SCAN", "program": "dft", "known_error": "In our tests on 74 crystals, 83 quadrupole couplings of various elements lay typically 10% from the measured ones, and within 25% four times in five, though small ones can be far off."}, "notes": ["The gradients are for atoms at rest. Vzz is the tensor's principal value of largest size. A coupling is the size of eQVzz/h, for the isotope's tabulated quadrupole moment Q (Stone, IAEA, INDC(NDS)-0833, 2021). A site's number counts its element's sites in the structure's order."], "caution": "Some of these results are doubtful; see the notes after them.", "structure": {"cell": {"a": 10.478, "b": 4.691, "c": 6.754, "beta": 112.81}, "sites": [["La", "4i", 0.3485, 0, 0.2307], ["Ag", "4i", 0.3497, 0, 0.7429], ["Zn", "2a", 0, 0, 0], ["Zn", "4i", 0.088, 0, 0.4083]], "relaxed_in": "r²SCAN", "starting_structure": "a calculated one from the Alexandria database"}, "values": {"sites": {"La": {"Vzz_1e21_V_per_m2": 8.72, "asymmetry": 0.16, "Vzz_axis": "at 66° to its shortest bond (to Ag)", "isotope": "139La", "quadrupole_coupling_size_MHz": 43.4, "highest_NQR_line_MHz": 9.28}, "Ag": {"Vzz_1e21_V_per_m2": -7.31, "asymmetry": 0.8}, "Zn1": {"Vzz_1e21_V_per_m2": -2.49, "asymmetry": 0.04, "isotope": "67Zn", "quadrupole_coupling_size_MHz": 7.34, "highest_NQR_line_MHz": 2.2}, "Zn2": {"Vzz_1e21_V_per_m2": 2.85, "asymmetry": 0.41, "isotope": "67Zn", "quadrupole_coupling_size_MHz": 8.42, "highest_NQR_line_MHz": 2.45}}}, "ground_state": {"method": "r²SCAN", "program": "dft", "energy_above_hull_meV_per_atom": 38, "magnetic_order": "none"}, "notes_on_the_results": {"notes": ["At Ag, Zn1 and Zn2, a coarser mesh of k-points may change the gradient by up to a quarter, or by 0.04 × 10²¹ V/m² where it is small.", "Where the asymmetry is near 1, Vzz's sign and axis say little."]}, "run_times": {"this_property": ["r²SCAN single point with electric field gradients, 2 runs (7 atoms): 19 s (1,280 k-points) and 40 s (2,800 k-points) on 16 vCPUs (AMD EPYC)."]}}